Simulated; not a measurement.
{"formula": "Rb2SrPuBr6", "space_group": "P2_1/c", "property": "Bader charges", "method": {"name": "r²SCAN+U (U = 1 eV on Pu), with Bader's analysis of the density", "program": "our DFT code", "known_error": "In our tests on over 100 crystals, our DFT code's and VASP's mean charges of an element differed by 0.01 e in the median, and by about 0.3 e at most, in perchlorates, where our DFT code's match a calculation with all the electrons."}, "notes": ["A Bader charge is not an oxidation state: in a salt it's usually smaller, and in an alloy it also counts how the atoms share the space.", "Our own script averages the atoms' charges, and gives any maximum of the density on a bond between two like atoms of a non-metal or metalloid to those atoms.", "The values leave out spin–orbit coupling.", "The remaining notes are on the crystal's structure and ground state.", "In our tests, r²SCAN+U put plutonium's dihalides, Pu₂Cl₅ and Pu₂Br₅ 40 to 110 meV per atom below mixtures of the metal and the trihalide. That is doubtful, since a study of the phase diagram of Pu and PuCl₃ found no lower chloride (Los Alamos report LADC-5728).", "The ground state's two gaps alone don't show whether spin–orbit coupling has inverted the bands.", "With spin–orbit coupling a gap in r²SCAN+U is usually too narrow, unless the bands are inverted, so it needn't be nearer the real one than the gap without.", "r²SCAN+U can choose the wrong magnetic order, or give one to a crystal that really has none."], "caution": "The crystal's structure or ground state is in some doubt; see the notes after the results.", "structure": {"cell": {"a": 7.96, "b": 8.439, "c": 13.99, "beta": 124.71}, "sites": [["Rb", "4e", 0.2775, 0.0765, 0.75], ["Sr", "2a", 0, 0, 0], ["Pu", "2d", 0.5, 0, 0.5], ["Br", "4e", 0.1389, 0.0353, 0.2504], ["Br", "4e", 0.2499, 0.6978, 0.0572], ["Br", "4e", 0.364, 0.1989, 0.0563]], "relaxed_in": "r²SCAN+U (U = 1 eV on Pu)", "starting_structure": "a calculated one from the Alexandria database"}, "values": {"mean_charges_e": {"Rb": 0.86, "Sr": 1.59, "Pu": 1.51, "Br": -0.81}, "mean_basin_volumes_Å3": {"Rb": 30.4, "Sr": 19.6, "Pu": 25.4, "Br": 45.5}}, "ground_state": {"method": "r²SCAN+U", "program": "our DFT code", "energy_above_hull_meV_per_atom": 0, "magnetic_order": "ferromagnetic", "kind_of_order_is_decided_in_this_method": false}, "notes_on_the_results": {"notes": ["The remaining notes are on the crystal's structure and ground state.", "The lowest calculated mixture of competing phases rests on the fitted energy of Pu, with which that metal's compounds can be off by 1 eV for each of its atoms. Alloys and other metal-rich compounds of Pu are left out in r²SCAN+U, and one of them might lower the mixture.", "The ground state's moments on plutonium are the spins alone, without the orbital moments that spin–orbit coupling brings. The real moments on plutonium, and their order, may be quite different, or they may vanish.", "The magnetic order is undecided, since the lowest states are too close to rank with confidence. The spins lie 8.0 Å or more apart and hardly couple, so they would be paramagnetic at all but the lowest temperatures.", "The gap depends on the order: in r²SCAN+U and on the same k-points, another state, with opposed spins and no net moment, has a gap that is 0.08 eV wider."]}, "run_times": {"this_property": ["Our DFT code, r²SCAN+U single point with Bader charges (20 atoms, 72 k-points, spin-polarised): 2.0 min on 16 vCPUs (Intel Xeon)."]}}